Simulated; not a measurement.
{"formula": "C13H13ClN4O", "space_group": "P-1", "property": "orbital make-up of the electronic states", "method": {"name": "r²SCAN+rVV10, with Löwdin's projections of the states", "program": "our DFT code", "known_error": "In our tests on 61 crystals, our DFT code and VASP agreed within 0.05 eV on a centre and 1 point on a share nine times in ten, but another choice of orbitals often changes a share by 10 to 60% of itself, and typically moves a centre by 0.1 eV, or by 0.3 for an early metal's d and 0.7 for a metal's p."}, "notes": ["Our DFT code projects the states on free atoms' orbitals, made orthogonal by Löwdin's method, and our own script averages over energy, so counts and shares are approximate.", "A shell's centre is the mean energy of the middle 80% of its filled states, over all its element's atoms, and its marks are the means around their 10% and 90% points. Its count includes its share of the bonds, so a formally empty shell has one too.", "Energies are from the valence-band top, and states are counted down to −12 eV. A shell may have gaps between its marks, so its centre is a mean and needn't be a level. Weight in a distant band can pull a mark far out, and the centre too.", "The shares of the highest filled and the lowest empty state are means over any states that are degenerate with them. Those within 0.3 eV can differ, since a flatter band nearby can outweigh that state.", "The rest of the states lies in shells that aren't named, such as most elements' outer s, or in no orbital, as between the atoms.", "The remaining notes are on the crystal's structure and ground state.", "In a crystal of molecules, the gap in r²SCAN+rVV10 was typically 35 to 45% narrower than by G₀W₀ in our tests."], "caution": "Some of these results are doubtful; see the notes after them.", "values": {"filled_shells": {"C 2p": {"electrons_per_atom": 2.7, "centre_eV": -5.2, "lower_mark_eV": -9.6, "upper_mark_eV": -1.4}, "H 1s": {"electrons_per_atom": 0.7, "centre_eV": -5.81, "lower_mark_eV": -10.2, "upper_mark_eV": -3.0}, "O 2p": {"electrons_per_atom": 4.6, "centre_eV": -3.46, "lower_mark_eV": -6.7, "upper_mark_eV": -0.4}, "N 2p": {"electrons_per_atom": 3.6, "centre_eV": -4.57, "lower_mark_eV": -9.8, "upper_mark_eV": -0.7}, "Cl 3p": {"electrons_per_atom": 5.0, "centre_eV": -3.66, "lower_mark_eV": -7.1, "upper_mark_eV": -2.0}}, "shares_within_0.3_eV_of_the_valence_band_top_percent": {"C 2p": 52, "N 2p": 35, "O 2p": 8, "H 1s": 2, "Cl 3p": 1, "the rest": 2}, "shares_within_0.3_eV_of_the_conduction_band_bottom_percent": {"C 2p": 65, "O 2p": 16, "N 2p": 12, "Cl 3p": 3, "H 1s": 1, "the rest": 5}, "shares_of_the_highest_filled_state_percent": {"C 2p": 56, "N 2p": 31, "O 2p": 8, "H 1s": 2, "Cl 3p": 1, "the rest": 2}, "shares_of_the_lowest_empty_state_percent": {"C 2p": 64, "O 2p": 14, "N 2p": 13, "Cl 3p": 3, "the rest": 5}}, "structure": {"cell": {"a": 8.044, "b": 8.755, "c": 9.086, "alpha": 82.39, "beta": 82.4, "gamma": 73.92}, "sites": [["C", "2i", 0.0035, 0.0148, 0.1867], ["C", "2i", 0.0525, 0.2234, 0.6645], ["C", "2i", 0.0667, 0.371, 0.6945], ["C", "2i", 0.0877, 0.2413, 0.0961], ["C", "2i", 0.1426, 0.1555, 0.5369], ["C", "2i", 0.1766, 0.9, 0.8247], ["C", "2i", 0.175, 0.4474, 0.5996], ["C", "2i", 0.2003, 0.7351, 0.8606], ["C", "2i", 0.2421, 0.7722, 0.2161], ["C", "2i", 0.2527, 0.2318, 0.4431], ["C", "2i", 0.2694, 0.3776, 0.4749], ["C", "2i", 0.3101, 0.9814, 0.8319], ["C", "2i", 0.3412, 0.7816, 0.3441], ["H", "2i", -0.0034, 0.4243, 0.7933], ["H", "2i", 0.1294, 0.0414, 0.5134], ["H", "2i", 0.1855, 0.4254, -0.0001], ["H", "2i", 0.1857, 0.5617, 0.6244], ["H", "2i", 0.2478, 0.6482, 0.2043], ["H", "2i", 0.2791, 0.7433, 0.4518], ["H", "2i", 0.2628, 0.1123, 0.8255], ["H", "2i", 0.2987, 0.8235, 0.1126], ["H", "2i", 0.3245, 0.1779, 0.345], ["H", "2i", 0.3401, 0.2443, 0.0535], ["H", "2i", 0.3513, 0.903, 0.345], ["H", "2i", 0.3562, 0.4365, 0.4027], ["H", "2i", 0.473, 0.7038, 0.3299], ["O", "2i", 0.4625, 0.9184, 0.8516], ["N", "2i", 0.0556, 0.8568, 0.2355], ["N", "2i", 0.0776, 0.6618, 0.9017], ["N", "2i", 0.1306, 0.0864, 0.1447], ["N", "2i", 0.2156, 0.31, 0.0453], ["Cl", "2i", 0.4082, 0.6062, 0.8531]], "relaxed_in": "r²SCAN+rVV10", "starting_structure": "a measured one from the Crystallography Open Database"}, "ground_state": {"method": "r²SCAN+rVV10", "program": "our DFT code", "energy_above_hull_meV_per_atom": 241, "magnetic_order": "none"}, "notes_on_the_results": {"notes": ["What a shell has below the lowest energy that is counted, as in the 2s bands of N, O and F, is left out, so its count can be short. That limit may run through a band here, so the marks and centres of H 1s may depend on it."]}, "run_times": {"this_property": ["Our DFT code, r²SCAN+rVV10 single point with density of states (64 atoms, 36 k-points, 392-point k-mesh for the density of states): 2.8 min on 16 vCPUs (AMD EPYC)."]}}